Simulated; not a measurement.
{"formula": "V3FePd12", "space_group": "P4/mmm", "property": "magnetic ground state among collinear orders", "method": {"name": "r²SCAN", "program": "dft", "known_error": "On metals of V to Ni other than oxides and halides in our tests, it told rightly whether a magnet has a net moment or is an antiferromagnet in 82 of 96, made strong magnets' net moments 14% too large on average, and gave moments to 13 of 22 that have no magnetic order. Its competing phases and elements may have used any of our builds. Put on one zero, their energies agreed within 0.13 meV per atom in nine of ten, but about one magnetic run in fifty ended in another state."}, "notes": ["The moments are spins alone, and a site's is that within a sphere whose radius is about 0.4 of its atom's shortest bond.", "A label such as V1 counts that element's sites, in the structure's order.", "The polarisation is averaged over about 0.1 eV.", "Moments that are too large can reverse the polarisation's sign, as they do in iron.", "r²SCAN puts the magnetic metals Cr, Fe and Co too low in energy beside many of their compounds, so one that has been made can seem unstable, most of all where that element is among its competing phases.", "In our tests r²SCAN made most magnetic metals' net moments too large, a few by over half. A weak moment can be several times too large, and even a large one may not be real."], "caution": "Some of these results are doubtful; see the notes after them.", "values": {"magnetic_order": "ferrimagnetic", "kind_of_order_is_decided_in_this_method": true, "net_moment_μB_per_formula_unit": 5.96, "magnetisation_T": 0.3, "site_moments_μB": {"V1": -1.67, "V2": 1.64, "Fe": 3.62, "Pd1": 0.06, "Pd2": 0.24, "Pd5": 0.1}, "spin_polarisation_at_fermi_level_percent": 1, "list_of_orders": [{"order": "the ground state's order (spins opposed in none of the Fe–V2 pairs at 3.85 Å, none of the V1–V1 pairs at 3.86 Å and all of the V1–V2 pairs at 3.92 Å)", "energy_meV_per_magnetic_atom": -36}, {"order": "spins opposed in none of the Fe–V2 pairs at 3.85 Å, all of the V1–V1 pairs at 3.86 Å and all of the V1–V2 pairs at 3.92 Å", "energy_meV_per_magnetic_atom": -26}, {"order": "spins opposed in all of the Fe–V2 pairs at 3.85 Å, all of the V1–V1 pairs at 3.86 Å and all of the V1–V2 pairs at 3.92 Å", "energy_meV_per_magnetic_atom": -21}, {"order": "parallel spins", "energy_meV_per_magnetic_atom": 0}, {"order": "Fe opposed to V (spins opposed in all of the Fe–V2 pairs at 3.85 Å, none of the V1–V1 pairs at 3.86 Å and none of the V1–V2 pairs at 3.92 Å)", "energy_meV_per_magnetic_atom": 11.9}]}, "structure": {"cell": {"a": 3.856, "c": 15.629}, "sites": [["V", "1a", 0, 0, 0], ["V", "2g", 0, 0, 0.2536], ["Fe", "1b", 0, 0, 0.5], ["Pd", "1c", 0.5, 0.5, 0], ["Pd", "1d", 0.5, 0.5, 0.5], ["Pd", "2h", 0.5, 0.5, 0.2496], ["Pd", "4i", 0, 0.5, 0.1248], ["Pd", "4i", 0, 0.5, 0.3749]], "relaxed_in": "r²SCAN", "starting_structure": "a calculated one from the Alexandria database"}, "ground_state": {"method": "r²SCAN", "program": "dft", "energy_above_hull_meV_per_atom": 3}, "notes_on_the_results": {"notes": ["By their coarse meshes of k-points, the list's energies can be several meV off.", "Spins are parallel out to 3.86 Å, and opposed in all of the V1–V2 pairs at 3.96 Å and in none of the Fe–V2 pairs at 5.45 Å.", "This is the lowest state found from 14 collinear starts. The list's distances and energies, per V or Fe atom, are from rougher runs with fewer k-points, on the structure relaxed from parallel spins. With the two compared states relaxed and with the full k-points, this state lies 39 meV per V or Fe atom below parallel spins. The list leaves out further states, from −14.4 up."]}}